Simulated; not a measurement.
{"formula": "KBr", "space_group": "Fm-3m", "property": "sound speeds, the Debye temperature, and rough estimates of the thermal conductivity", "method": {"name": "Christoffel's equation for sound, starting from the crystal as relaxed in r²SCAN+D4", "program": "dft", "run_in": "r²SCAN+D4", "by_quantity": ["Debye temperature, longitudinal speed of sound, transverse speed of sound: r²SCAN+D4, from the elastic constants"], "in_general": "The elastic constants, from strained cells in the ground state's own method, give the speeds and the Debye temperature. Cahill's model gives the conductivity of a glass, and Slack's formula a rough one for the crystal, with no scattering calculated and the anharmonicity guessed from Poisson's ratio. In our test on 51 measured crystals, with r²SCAN's elastic constants, Slack's was typically off by a factor of 2.6, either way. The ground state's own program gives the stresses. Our own scripts fit the elastic constants to them, and apply the published formulas."}, "values": {"longitudinal_sound_speed_of_a_polycrystal_in_km/s": 3.21, "shear_sound_speed_of_a_polycrystal_in_km/s": 1.79, "Debye_mean_of_the_sound_speeds_in_km/s": 1.92, "highest_sound_speed_in_any_direction_in_km/s": 3.84, "lowest_sound_speed_in_any_direction_in_km/s": 1.38, "acoustic_impedance_of_a_polycrystal_in_MRayl": 8.9, "Debye_temperature_from_the_elastic_constants_in_K": 173, "least_lattice_thermal_conductivity_at_300_K_by_Cahill's_model_in_W/(m_K)": 0.34, "lattice_thermal_conductivity_at_300_K_by_Slack's_formula_in_W/(m_K)": 2.6}, "structure": {"cell": {"a": 6.58}, "sites": [["K", "4a", 0, 0, 0], ["Br", "4b", 0.5, 0.5, 0.5]], "relaxed_in": "r²SCAN+D4", "starting_structure": "a measured one from the Crystallography Open Database"}, "notes_on_the_results": {"notes": ["Sound, from the elastic constants by the DFT code's r²SCAN+D4: in a polycrystal 3.21 km/s lengthwise and 1.79 in shear, from a bulk modulus of 16.6 GPa, a shear modulus of 8.9 GPa and a density of 2.77 g/cm³. Its acoustic impedance is 8.9 MRayl.", "The three waves' speeds in km/s are 3.84, 1.38 and 1.38 along a. Over all directions they range from 1.38 to 3.84.", "Debye temperature: 173 K, from a mean speed of 1.92 km/s, which is over the single crystal's directions and weights the slowest waves most.", "Cahill's model gives 0.34 W/(m K) at 300 K for the conductivity that its lattice would have as a glass, which is roughly the least that it could have.", "Slack's formula gives 2.6 W/(m K) at 300 K, for 2 atoms in the primitive cell and a Grüneisen parameter of 1.61, which is only guessed from Poisson's ratio, 0.27. No scattering of phonons was calculated.", "A scan of these strained cells with the program dftd4 found no sharp step in D4."]}, "run_times": {"this_calculation": ["r²SCAN+D4 relaxation in a fixed cell for the elastic constants, 3 runs (2 atoms, 7×7×7 k-mesh, 1 step): 1 to 3 s each on 4 vCPUs, summing to 6 s.", "dftd4, D4 dispersion coefficients under strain (2 atoms): 1 s on 4 vCPUs (AMD EPYC).", "Together these used 28 vCPU-seconds."]}}